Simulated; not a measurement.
{"film": "amorphous In–Ga–Zn oxide (In:Ga:Zn = 10:1:1)", "defect": "one added H", "method": "Plane-wave PAW DFT in VASP 6.6.1, with the potentials In_d, Ga_d_GW, Zn, O and H, at 450 eV, in a periodic amorphous cell of about 72 metal atoms, made self-consistent at the one k-point (¼, ¼, ¼). Each run begins with a rough one in PBEsol, which in a charged cell gives a BRMIX warning, as it starts from neutral atoms. Every run is a single point at a structure that r²SCAN relaxed in our DFT code, in a cell that a learned potential had quenched. A defect's structure is a minimum from a search about one site. It needn't be the lowest there, nor its charge the stable one. The cell has one defect for about 100 O, and a uniform background cancels any charge. Its O are matched to the perfect film's by the least movement, which also names any vacant site, and a distance from the defect is from the nearest of that site and its H. r²SCAN and LAK are meta-GGAs, and HSE06 is a screened hybrid. A quadrupole coupling, as NMR sees it, is C_Q = eQV_zz/h, where V_zz is the largest principal value in size of the electric field gradient at the nucleus, with the atoms at rest and no spin. η is that tensor's asymmetry, from 0 to 1, and near 1 the sign of C_Q means little. Q is 2.85783 for ²H, −25.58 for ¹⁷O, 772 for ¹¹⁵In, 107 for ⁷¹Ga and 122 for ⁶⁷Zn, in mb (Pyykkö, Mol. Phys. 116, 1328, 2018), the last good to 8%. The cores are frozen, so their polarisation is left out. The atoms described are any H, any hydroxyl's O, the nearest metal to any H on metal and, where electrons are trapped, the nearby metal or pair of metals whose spheres gain most s electrons in r²SCAN. Beside an H, those must also match the metals that hold the electrons in our DFT code. If that leaves no O or no metal, the most changed one is added, which is that within 4 Å whose 1s level the defect moves most, up or down. In, Ga and Zn count as bonded to O within 2.65, 2.35 and 2.5 Å, and to H within 2.45, 2.2 and 2.25, and H to O within 1.3.", "film's_making": "The film is modelled by 7 cubic, periodic and stoichiometric cells of 177 atoms, with no surface and no hydrogen of their own. A learned potential cooled each from a melt, at 30 K/ps from 1,900 to 700 K, at no pressure. Most compositions were cooled more slowly, but those like this one then tend to crystallise. 1 more of this film's cells was dropped for beginning to crystallise. r²SCAN relaxed the cells to zero pressure, though a cube keeps a shear stress of about 1 GPa, and aged them: it put a vacancy (neutral, and +2) or a proton at each O, or a hydride beside each metal atom, relaxed, undid that and relaxed again, and kept any form that was over 0.04 eV lower with no O–O or metal–metal bond. A wider search can still find lower ones. A sputtered or ALD film isn't made so, and its structure may differ.", "known_errors": "Against PySCF's r²SCAN with all electrons in 11 small molecules, the gradients at In, Ga and Zn were on average 10 to 12% too small with the usual potentials, and 2 to 4% with semicore ones, which free the next s and p shells. With either they were about 4% too small at O, and 3% too large at H. In four cells of amorphous InGaZnO₄, semicore potentials raised In's by 10%, Ga's by 9% and Zn's by 4%. No value here is corrected for that. In five defects' cells with the usual potentials, a cutoff of 600 eV or four k-points moved an element's in r²SCAN by under 1% on average. No larger cell was tried, and no second code has repeated a film.", "lab_check": "Against seven measured couplings of Zn, Ga and O in crystalline oxides and hydroxides, r²SCAN's median miss was 20%, which misses our bar of 15%, LAK's 20% and HSE06's 18%. r²SCAN's were 20 to 26% too small at three Ga, 43% at the one Zn, and up to 17% too large at three O. With semicore potentials, which we tried afterwards, its median miss was 18%. We found none at In or H, or in a film.", "series": "Quadrupole couplings: added H atoms in amorphous In–Ga–Zn oxide (In:Ga:Zn = 10:1:1)", "cell": {"name": "cell 6, site 125", "atoms_with_no_defect": "In60 Ga6 Zn6 O105", "side_Å": 13.31, "film's_density_g/cm³": 6.57}, "charge": "+1", "hydrogen_is": "a hydroxyl", "atoms_within_4_Å_of_the_defect_or_described_below,_by_their_numbers_in_this_cell,_xyz_in_Å": "H 177: 0.00 0.00 0.00; O 169: 0.08 0.91 0.40; O 89: 0.24 -1.53 -0.85; Ga 63: -1.34 1.18 1.57; O 136: 1.49 -1.23 1.66; In 15: 2.23 -1.24 -0.39; O 166: -1.71 0.78 -1.79; In 20: -0.69 2.46 -1.02; In 37: -0.65 -0.90 -2.68; O 82: -2.83 -0.03 1.10; Zn 71: -1.01 -3.02 -0.63; In 24: 2.34 0.47 2.43; O 102: 0.88 0.38 -3.37; O 155: -2.23 2.67 0.51; O 171: 3.49 0.20 0.46; O 163: -2.22 -2.03 -1.84; O 126: -1.43 0.30 3.24; In 51: -3.48 -0.43 -0.99; O 137: -0.60 2.74 2.53; O 114: 0.99 3.02 -2.08; In 39: -2.73 -1.84 2.17", "about_this_form": ["The film doesn't go back once this defect is undone, so its changes include a lasting rearrangement."], "nuclei": [{"nucleus": "²H of atom 177", "is": "a hydroxyl's H", "neighbours_(and_how_many_O_each_metal_has)": "nearest O at 0.996 and 1.77 Å; its O has Ga at 1.86 Å (5 O), In at 2.24 Å (6 O)", "C_Q_MHz": {"r²SCAN": 0.202, "LAK": 0.2, "HSE06": 0.202}, "η": {"r²SCAN": 0.07, "LAK": 0.07, "HSE06": 0.07}}, {"nucleus": "¹⁷O of atom 169", "is": "a hydroxyl's O", "neighbours_(and_how_many_O_each_metal_has)": "Ga at 1.86 Å (5 O), In at 2.24 Å (6 O); H at 0.996 Å", "from_the_defect_Å": 1.0, "in_the_perfect_film": "Ga at 1.91 Å (5 O), In at 2.07 Å (5 O), In at 2.25 Å (6 O)", "moved_from_there_Å": 0.65, "in_the_perfect_film_in_r²SCAN": {"C_Q_MHz": 4.77, "η": 0.51}, "C_Q_MHz": {"r²SCAN": -4.89, "LAK": -5.03, "HSE06": -4.95}, "η": {"r²SCAN": 0.87, "LAK": 0.84, "HSE06": 0.85}}, {"nucleus": "¹¹⁵In of atom 24", "is": "the most changed metal within 4 Å", "neighbours": "O at 2.05, 2.06, 2.11, 2.15 and 2.30 Å; nearest metal In at 3.30 Å", "from_the_defect_Å": 3.4, "in_the_perfect_film": "O at 2.09, 2.10, 2.16, 2.16 and 2.30 Å; nearest metal Ga at 3.01 Å", "moved_from_there_Å": 0.22, "in_the_perfect_film_in_r²SCAN": {"C_Q_MHz": -251, "η": 0.34}, "C_Q_MHz": {"r²SCAN": 244, "LAK": 241, "HSE06": 259}, "η": {"r²SCAN": 0.99, "LAK": 0.99, "HSE06": 0.99}}], "other_atoms_within_4_Å": {"columns": "the atom (and its neighbours), its distance from the defect in Å, C_Q in MHz in the perfect film in r²SCAN, the same here in r²SCAN, LAK and HSE06, and η here in r²SCAN", "rows": ["O 89 (In2Zn, was In3Zn) 1.77 4.24 3.44 3.15 3.65 0.54", "Ga 63 (5 O) 2.38 18.8 13.3 13.4 13.8 0.88", "O 136 (In3, was In3Ga) 2.55 -3.01 4.76 4.37 5.04 0.45", "In 15 (5 O, was 6 O) 2.58 322 300 297 315 0.03", "O 166 (In4) 2.60 -1.82 -1.31 -1.19 -1.43 0.80", "In 20 (6 O, was 5 O) 2.75 151 -239 -237 -253 0.64", "In 37 (6 O) 2.90 -178 191 190 201 0.50", "O 82 (In3Ga, was In2Ga) 3.03 4.33 2.02 2.04 1.98 0.69", "Zn 71 (4 O) 3.25 20.0 17.4 17.7 17.8 0.66", "O 102 (In3) 3.50 -4.93 4.58 4.19 4.85 0.87", "O 155 (In3Ga, was In3) 3.52 3.20 -2.09 -1.99 -2.16 0.63", "O 171 (In4) 3.52 2.91 3.47 3.32 3.57 0.19", "O 163 (In3Zn) 3.52 -2.74 -2.32 -2.22 -2.42 0.87", "O 126 (In2Ga, was In3Ga) 3.55 1.65 4.15 3.89 4.35 0.67", "In 51 (6 O) 3.64 168 -133 -131 -140 0.47", "O 137 (In3Ga, was In2Ga) 3.77 4.69 -2.74 -2.55 -2.90 0.86", "O 114 (In3) 3.80 4.38 3.72 3.27 4.03 0.09", "In 39 (5 O, was 6 O) 3.95 170 156 155 164 0.82"]}, "run_times": ["r²SCAN ground state, with core levels and field gradients, in VASP, 2 runs (177 to 178 atoms): 793 to 850 s each on 16 vCPUs (AMD EPYC).", "LAK ground state, with core levels and field gradients, in VASP (178 atoms): 761 s on 16 vCPUs (Intel Xeon).", "HSE06 ground state, with core levels and field gradients, in VASP (178 atoms): 3,421 s on 16 vCPUs (Intel Xeon)."]}